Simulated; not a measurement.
{"formula": "KBe2PH2", "space_group": "Cmcm", "property": "relaxed structure and formation energy", "method": {"name": "r²SCAN", "program": "dft", "known_error": "On compounds other than oxides and halides in our tests, it missed measured formation enthalpies by 0.06 eV per atom and volumes by 1.6% on average. Its competing phases and elements may have used any of our builds. Put on one zero, their energies agreed within 0.13 meV per atom in nine of ten, but about one magnetic run in fifty ended in another state."}, "notes": ["A learned potential took the relaxation's first steps, and DFT finished it. No distortion of lower symmetry was looked for, except any that an order of spins or orbitals brings, so the crystal may be unstable against one.", "The hull is built from a list of measured and predicted phases of these elements, in the same method. Most of those were relaxed by a learned potential and then loosely by DFT, which in a few left the potential's cell as it was.", "The formation energy leaves out zero-point energy, which matters with so much hydrogen.", "The formation energy is relative to bcc K, hcp Be, black P (measured enthalpies usually start from red P or else from white P, which lies higher) and H₂ molecules.", "Our list of phases has no other structure of this formula, so none was compared.", "The gap in r²SCAN is typically 20 to 30% too narrow, by our tests."], "values": {"formation_energy_eV_per_atom": -0.432, "energy_above_hull_meV_per_atom": 0, "cohesive_energy_eV_per_atom": 3.18, "band_gap_eV": 2.92, "gap_is_direct": false, "least_direct_gap_eV": 3.11, "density_g_per_cm3": 1.66, "volume_Å3_per_atom": 14.99, "magnetic_order": "none", "dimensions_of_bonding": 3, "is_polar": false, "nearest_neighbours_Å": {"Be–H": 1.51, "Be–P": 2.16, "K–H": 3.03}, "neighbours": {"K": "6 H at 3.03 Å, 4 P (2 at 3.23 and 2 at 3.52 Å) and 4 Be at 3.32 Å", "Be": "2 H at 1.51 Å (108° apart), 2 P at 2.16 Å and 2 Be at 2.17 Å [BeH₂P₂ tetrahedron, angles 102 to 116°]", "P": "4 Be at 2.16 Å and 4 K (2 at 3.23 and 2 at 3.52 Å)", "H": "2 Be at 1.51 Å (92° apart) and 3 K at 3.03 Å"}, "lowest_mixture_of_other_formulas": [{"formula": "KBeH3", "space_group": "P2_1/c", "share_of_atoms": 0.556, "formation_energy_eV_per_atom": -0.318, "structure_is_by_analogy": true}, {"formula": "KBe4P3", "space_group": "P4/mmm", "share_of_atoms": 0.444, "formation_energy_eV_per_atom": -0.475, "structure_is_from": "Alexandria"}], "energy_above_that_mixture_meV_per_atom": -44}, "structure": {"cell": {"a": 6.917, "b": 11.982, "c": 4.342}, "sites": [["K", "4c", 0, 0.1767, 0.25], ["Be", "8e", 0.3349, 0, 0], ["P", "4c", 0, 0.6238, 0.25], ["H", "8g", 0.2057, 0.9532, 0.25]], "relaxed_in": "r²SCAN", "before_relaxation": {"source": "a calculated one from the Alexandria database", "space_group": "Cmcm", "cell": {"a": 6.946, "b": 12.082, "c": 4.338}, "sites": [["K", "4c", 0, 0.1784, 0.25], ["Be", "8e", 0.336, 0, 0], ["P", "4c", 0, 0.6236, 0.25], ["H", "8g", 0.207, 0.9529, 0.25]]}}, "notes_on_the_results": {"notes": ["Through its 2 P and 2 H, Be shares edges with 3 Be, and corners with 2 Be (Be–P–Be 93°). That count leaves out K.", "The relaxed crystal is itself among the listed phases, one from Alexandria.", "No moments survive from a start with parallel spins.", "The band gap is indirect, from Γ to the zone-boundary point k = (0, 1, 0). The least direct gap lies at the zone-boundary point k = (0, 1, 0). Here k is in the reciprocal axes of the conventional cell."]}, "run_times": {"relaxation_and_ground_state": ["The learned potential PET-MAD, first guess at the structure, which DFT may not use (12 atoms): 14 s on 4 vCPUs (Intel Xeon).", "r²SCAN single point, 2 runs (12 atoms): 12 s (48 k-points, spin-polarised) and 13 s (224 k-points) on 4 vCPUs (AMD EPYC).", "r²SCAN relaxation (12 atoms, 48 k-points, 6 steps): 8 s on 4 vCPUs (Intel Xeon).", "r²SCAN single point with band energies, 2 runs (12 atoms, 48 k-points): 5 s (bands at 8 k-points) and 8 s (bands at 72 k-points) on 4 vCPUs (Intel Xeon).", "Together these used 4.0 vCPU-minutes."]}}